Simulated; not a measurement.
{"formula": "Sc6RuRh", "space_group": "I4/mmm", "property": "orbital make-up of the electronic states", "method": {"name": "r²SCAN, with Löwdin's projections of the states", "program": "our DFT code", "known_error": "In our tests on 61 crystals, our DFT code and VASP agreed within 0.05 eV on a centre and 1 point on a share nine times in ten, but another choice of orbitals often changes a share by 10 to 60% of itself, and typically moves a centre by 0.1 eV, or by 0.3 for an early metal's d and 0.7 for a metal's p."}, "notes": ["Our DFT code projects the states on free atoms' orbitals, made orthogonal by Löwdin's method, and our own script averages over energy, so counts and shares are approximate.", "A shell's centre is the mean energy of the middle 80% of its filled states, over all its element's atoms, and its marks are the means around their 10% and 90% points. Its count includes its share of the bonds, so a formally empty shell has one too.", "Energies are from the Fermi level, and states are counted down to −12 eV, or −17 for Sc 3d. A shell may have gaps between its marks, so its centre is a mean and needn't be a level. Weight in a distant band can pull a mark far out, and the centre too.", "Densities of states are of both spins, and are converged to about 5%, except beside narrow peaks and in dips. Those at the Fermi level are averaged over about 0.1 eV, so beside a steep edge they take in its tail.", "The rest of the states lies in shells that aren't named, such as most elements' outer s, or in no orbital, as between the atoms. Most metals' empty p shells aren't projected on, so their neighbours' counts and shares take in part of that weight.", "The d shell of Sc is wide enough to take in part of the neighbours' states, so its weight in the filled states and at the Fermi level can be too high.", "The remaining notes are on the crystal's structure and ground state.", "r²SCAN can give a metal moments that are too large, or that the real one lacks, and can choose the wrong order."], "values": {"filled_shells": {"Sc 3d": {"electrons_per_atom": 1.8, "centre_eV": -1.41, "lower_mark_eV": -3.3, "upper_mark_eV": -0.3}, "Ru 4d": {"electrons_per_atom": 7.6, "centre_eV": -2.23, "lower_mark_eV": -3.5, "upper_mark_eV": -1.3}, "Rh 4d": {"electrons_per_atom": 8.4, "centre_eV": -3.0, "lower_mark_eV": -3.7, "upper_mark_eV": -1.8}}, "states_at_the_fermi_level_per_eV_per_atom": 0.57, "mean_states_per_eV_per_atom_in_ranges_from_the_fermi_level": {"−1.5 to 0 eV": 0.81, "−0.3 to 0 eV": 0.71, "0 to 0.3 eV": 0.56, "0 to 1.5 eV": 1.08}, "shares_at_the_fermi_level_percent": {"Sc 3d": 71, "Rh 4d": 4, "Ru 4d": 4, "the rest": 22}, "states_at_the_fermi_level_per_eV_per_atom_of_its_element": {"Sc 3d": 0.54, "Ru 4d": 0.18, "Rh 4d": 0.18}}, "structure": {"cell": {"a": 4.596, "c": 15.839}, "sites": [["Sc", "4e", 0, 0, 0.2476], ["Sc", "8g", 0, 0.5, 0.0976], ["Ru", "2a", 0, 0, 0], ["Rh", "2b", 0, 0, 0.5]], "relaxed_in": "r²SCAN", "starting_structure": "a calculated one from the Alexandria database"}, "ground_state": {"method": "r²SCAN", "program": "our DFT code", "energy_above_hull_meV_per_atom": 55, "magnetic_order": "ferromagnetic"}, "notes_on_the_results": {"notes": ["Within 1.5 eV of the Fermi level the density of states, per eV and atom and averaged over about 0.1 eV, is highest (1.46) at +0.85 eV. Within 1.5 eV of the Fermi level it is lowest (0.56) at +0.25 eV."]}, "run_times": {"this_property": ["Our DFT code, r²SCAN single point with density of states (8 atoms, 8×8×8 k-mesh, 15×15×15 k-mesh for the density of states, spin-polarised): 58 s on 16 vCPUs (Intel Xeon)."]}}